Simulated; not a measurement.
{"formula": "Mg6TiO8", "space_group": "Fm-3m", "property": "lattice thermal conductivity", "of": {"temperature_K": 300}, "method": {"name": "the phonons' Boltzmann equation with three-phonon, four-phonon and isotope scattering, and wave-like tunnelling between branches, on forces from r²SCAN", "program": "The DFT code, phono3py 4.13 and FourPhonon 1.3, with our own scripts for the force constants", "known_error": "In our test of r²SCAN near 300 K on 44 crystals that are bonded in three dimensions, it lay typically 13% above single crystals' measured values and 50% above polycrystals', and one in ten was off by a factor of 2."}, "notes": ["The crystal is taken as perfectly ordered, and any mixing of its elements on one kind of site, as in a solid solution, would usually lower the conductivity, and greatly if their masses differ widely.", "The conductivity is a mean over directions, for the perfect lattice as it is at 0 K, whether or not that survives to this temperature.", "The force constants were fitted to the forces in 42 randomly displaced supercells, with Born charges found by perturbation theory with r²SCAN.", "The strongest bonds set the cubic forces' share, which says little of a loosely held atom.", "The carriers' medians are weighted by the heat that each mode carries, and that of the free path needn't be the product of the other two. These medians follow whichever modes still carry the heat, so more scattering can raise them.", "Branches are counted from the lowest at each wavevector.", "The phonons' mesh has 729 wavevectors, and a listed mode's share of the heat is that of all its equivalent wavevectors together. The modes nearest Γ also stand for the longer waves that the mesh misses, so their shares, and those of the lowest frequencies, depend on the mesh.", "Tunnelling between branches is in the conductivity, and is left out of the shares of the heat and of the medians.", "The grains' walls are taken to scatter every phonon.", "An element's sites are numbered in the order in which the structure lists them.", "Wavevectors q are in the reciprocal axes of the conventional cell.", "The remaining notes are on the crystal's structure and ground state.", "In a wide-gap oxide of Ti, V, Nb, Ta, Mo or W, the gap in r²SCAN is typically 0 to 15% below the measured edge of absorption, by our tests."], "values": {"conductivity_W_per_m_K": 13, "isotopically_pure_conductivity_W_per_m_K": 13, "conductivity_in_100_nm_grains_W_per_m_K": 8.1, "frequency_below_which_heat_is_carried_in_100_nm_grains_cm-1": {"50%": 143, "90%": 366}, "percent_of_heat_by_the_lowest_three_branches_in_100_nm_grains": 70, "lattice_thermal_diffusivity_mm2_per_s": 4.1, "isochoric_heat_capacity_MJ_per_m3_K": 3.06, "heat_carriers": {"median_free_path_nm": 44, "median_speed_km_per_s": 5.4, "median_lifetime_ps": 7.6, "percent_of_heat_capacity_that_carries_half_the_heat": 0.69}, "frequency_below_which_heat_is_carried_cm-1": {"50%": 112, "90%": 288}, "percent_of_heat_by_frequency_cm-1": {"0 to 100": 42, "100 to 150": 27, "150 to 200": 11, "200 to 250": 6, "250 to 300": 4, "300 to 350": 2, "350 to 400": 2, "over 400": 5}, "percent_of_heat_by_branch": {"1": 19, "2": 35, "3": 26, "4": 1, "5": 1, "6": 1, "7 to 45": 17}, "modes_that_carry_the_most_heat": [{"branch": 3, "at": "q = (1/9, 1/9, 1/9)", "equivalent_wavevectors": 8, "frequency_cm-1": 72, "speed_km_per_s": 9.3, "lifetime_ps": 29, "percent_of_heat": 11.6}, {"branch": 2, "at": "q = (2/9, 2/9, 0)", "equivalent_wavevectors": 12, "frequency_cm-1": 74, "speed_km_per_s": 5.9, "lifetime_ps": 28, "percent_of_heat": 5.2}, {"branch": 1, "at": "q = (2/9, 0, 0)", "equivalent_wavevectors": 6, "frequency_cm-1": 52, "speed_km_per_s": 5.8, "lifetime_ps": 48, "percent_of_heat": 5.1}, {"branch": 2, "at": "q = (2/9, 0, 0)", "equivalent_wavevectors": 6, "frequency_cm-1": 52, "speed_km_per_s": 5.8, "lifetime_ps": 48, "percent_of_heat": 5.1}, {"branch": 2, "at": "q = (4/9, 2/9, 0)", "equivalent_wavevectors": 24, "frequency_cm-1": 114, "speed_km_per_s": 5.5, "lifetime_ps": 14, "percent_of_heat": 3.7}, {"branch": 2, "at": "q = (1/3, 1/9, 1/9)", "equivalent_wavevectors": 24, "frequency_cm-1": 82, "speed_km_per_s": 5.3, "lifetime_ps": 13, "percent_of_heat": 3.5}, {"branch": 3, "at": "q = (1/3, 1/9, 1/9)", "equivalent_wavevectors": 24, "frequency_cm-1": 128, "speed_km_per_s": 8.3, "lifetime_ps": 4.5, "percent_of_heat": 3.0}, {"branch": 3, "at": "q = (2/9, 2/9, 0)", "equivalent_wavevectors": 12, "frequency_cm-1": 112, "speed_km_per_s": 8.4, "lifetime_ps": 7.6, "percent_of_heat": 2.8}], "heat_capacity_weighted_anharmonic_linewidth_percent_of_frequency": 1.4, "cubic_forces_at_classical_thermal_displacements_percent_of_harmonic": 14, "four_phonon_percent_of_heat_carrying_phonons_scattering": 4, "tunnelling_percent_of_conductivity": 6}, "structure": {"cell": {"a": 8.427}, "sites": [["Mg", "24d", 0, 0.25, 0.25], ["Ti", "4a", 0, 0, 0], ["O", "8c", 0.25, 0.25, 0.25], ["O", "24e", 0.2319, 0, 0]], "relaxed_in": "r²SCAN", "starting_structure": "a calculated one, made by putting other elements into a structure from the Materials Project or the Crystallography Open Database and relaxing it with the learned potential PET-OMat"}, "ground_state": {"method": "r²SCAN", "program": "dft", "energy_above_hull_meV_per_atom": 32, "magnetic_order": "none"}, "notes_on_the_results": {"notes": ["The conductivity would be 5% higher without four-phonon scattering, and unchanged in the relaxation-time approximation.", "Our own correction for the longest sound waves, which phono3py's mesh samples poorly, gives 13% of the conductivity.", "Tunnelling isn't calculated again for the mean values without four-phonon scattering, with one isotope of each element and in grains, but is held at 0.73 W/(m K).", "By the fitted force constants, the lowest optical mode at Γ is 196 cm⁻¹, with 96% of its kinetic energy on Mg; and the lowest mode of the waves that double the cell, at L, is 137 cm⁻¹, moving the atoms mostly across the wavevector, with 42% of its kinetic energy on Mg, 31% on O (25% on O2) and 27% on Ti.", "A separate calculation of its harmonic spectrum, by frozen waves, found no imaginary mode at its own wavevectors."]}, "run_times": {"this_property": ["Drawing of randomly displaced supercells: 1 s on 4 vCPUs (Intel Xeon).", "r²SCAN single point, 28 runs: from 11 s (45 atoms, 4 k-points) to 24 s (75 atoms, 4 k-points) on 4 vCPUs (AMD EPYC), summing to 8.4 min.", "r²SCAN single point, 18 runs: from 7 s (60 atoms, 2×2×2 k-mesh) to 27 s (75 atoms, 2×2×2 k-mesh) on 16 vCPUs (AMD EPYC), summing to 3.7 min.", "r²SCAN DFPT permittivity and Born charges with their ground state (15 atoms, 4×4×4 k-mesh, further k-points of its own for the field's response): 9 s on 4 vCPUs (AMD EPYC).", "phono3py and FourPhonon, phonon Boltzmann transport with three-phonon scattering and randomly sampled four-phonon processes, after a fit of force constants to given forces (15 atoms, 729 three-phonon q-points): 91 s on 16 vCPUs (AMD EPYC).", "Together these used 2.0 vCPU-hours."]}}